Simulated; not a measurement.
{"formula": "Tl2PaNpO6", "space_group": "I4/mmm", "property": "relaxed structure and formation energy", "method": {"name": "r²SCAN", "program": "dft", "known_error": "On compounds of Pa to Cm in our tests, with or without rVV10, it missed over 50 measured formation enthalpies by 0.07 to 0.08 eV per atom and 147 volumes by 2.2% on average."}, "notes": ["A learned potential took the relaxation's first steps, and DFT finished it. No distortion of lower symmetry was looked for, except any that an order of spins or orbitals brings, so the crystal may be unstable against one.", "The values with spin–orbit coupling rest on a further run, with no atom moved and the spins started along c. All the others leave it out. With Pa to Cm we haven't tested the coupling's effect on the formation energy against measurement, and it can differ much between functionals and between programs.", "The hull is built from a list of measured and predicted phases of these elements, in the same method. Most of those were relaxed by a learned potential and then loosely by DFT, which in a few left the potential's cell as it was.", "In our tests the cohesive energies of Th to Cm missed by up to 1 eV per atom.", "Without spin–orbit coupling, which lowers free atoms of Tl, Pb, Bi and Po, the cohesive energy is too high.", "A label such as O1 counts that element's sites, in the structure's order.", "The formation energy is relative to hcp Tl, tetragonal Pa, α-Np and O₂ molecules.", "Our list of phases has no other structure of this formula, so none was compared.", "Few compounds of Pa have been made, so a missing competing phase is likelier than usual.", "A partly filled 5f shell has several states in r²SCAN, and a calculation can end in one that is up to 0.1 eV per atom above the lowest, with another gap and another ranking of the magnetic orders. An order of the 5f electrons can distort a crystal far more here than it really does: in our tests it strained a cubic one by 3.5%.", "The moments on neptunium are the spins alone, without the orbital moment, which opposes the spin and is usually as large or larger. The real moments on neptunium, and their order, may be quite different, or they may vanish.", "Protactinium and neptunium have no stable isotopes, so this crystal is radioactive.", "r²SCAN can choose the wrong magnetic order, or give one to a crystal that really has none."], "caution": "Some of these results are doubtful; see the notes after them.", "values": {"formation_energy_eV_per_atom": -2.747, "energy_above_hull_meV_per_atom": 26, "cohesive_energy_eV_per_atom": 5.94, "band_gap_eV": 1.09, "gap_is_direct": false, "least_direct_gap_eV": 1.13, "density_g_per_cm3": 9.81, "volume_Å3_per_atom": 16.47, "magnetic_order": "ferromagnetic", "kind_of_order_is_decided_in_this_method": false, "net_moment_μB_per_formula_unit": 2.0, "formation_energy_with_spin_orbit_eV_per_atom": -2.736, "band_gap_with_spin_orbit_eV": 1.01, "dimensions_of_bonding": 3, "is_polar": false, "nearest_neighbours_Å": {"Np–O": 2.1, "Pa–O": 2.1, "Tl–O": 3.07}, "neighbours": {"Tl": "12 O (4 at 3.07 and 8 at 3.08 Å) [TlO₁₂ cuboctahedron]", "Pa": "6 O (2 at 2.10 and 4 at 2.24 Å) [PaO₆ octahedron]", "Np": "6 O (4 at 2.10 and 2 at 2.28 Å) [NpO₆ octahedron]", "O1": "1 Pa at 2.10 Å, 1 Np at 2.28 Å and 4 Tl at 3.07 Å", "O2": "1 Np at 2.10 Å, 1 Pa at 2.24 Å and 4 Tl at 3.08 Å"}, "shortest_distances_of_other_pairs_Å": {"Tl–Pa": 3.77, "Tl–Np": 3.77}, "lowest_mixture_of_other_formulas": [{"formula": "TlPaO3", "space_group": "Pm-3m", "share_of_atoms": 0.5, "formation_energy_eV_per_atom": -2.948, "structure_is_from": "the Materials Project"}, {"formula": "Tl2NpO4", "space_group": "I4/mmm", "share_of_atoms": 0.35, "formation_energy_eV_per_atom": -2.129, "structure_is_by_analogy": true}, {"formula": "NpO2", "space_group": "Fm-3m", "share_of_atoms": 0.15, "formation_energy_eV_per_atom": -3.689, "structure_is_from": "the Materials Project"}], "energy_above_that_mixture_meV_per_atom": 26}, "structure": {"cell": {"a": 6.135, "c": 8.751}, "sites": [["Tl", "4d", 0, 0.5, 0.25], ["Pa", "2a", 0, 0, 0], ["Np", "2b", 0, 0, 0.5], ["O", "4e", 0, 0, 0.2395], ["O", "8h", 0.2578, 0.2578, 0]], "relaxed_in": "r²SCAN", "before_relaxation": {"source": "a calculated one from the Alexandria database", "space_group": "Fm-3m", "cell": {"a": 8.735}, "sites": [["Tl", "8c", 0.25, 0.25, 0.25], ["Pa", "4a", 0, 0, 0], ["Np", "4b", 0.5, 0.5, 0.5], ["O", "24e", 0.2521, 0, 0]]}}, "notes_on_the_results": {"notes": ["The crystal's relaxation began in space group Fm-3m with 10 atoms in the primitive cell, and didn't keep that symmetry.", "Through its 12 O, Tl shares faces with 6 Tl, 4 Pa and 4 Np, and corners with 12 Tl. Through its 6 O, Pa shares faces with 8 Tl, and corners with 6 Np. Through its 6 O, Np shares faces with 8 Tl, and corners with 6 Pa.", "The magnetic order is undecided, since the lowest states are too close to rank with confidence.", "The band gap is indirect, from a point near k = (0.72, 0, 0) to Γ. Both edges of the gap belong to the majority spin. The least direct gap within one spin lies at a point near k = (0.13, 0, 1). r²SCAN puts the filled 5f levels of neptunium too high and the empty ones too low, so the real gap may be much wider than r²SCAN's, as it was by 1.5 to 2 eV in our tests of three dioxides. Here k is in the reciprocal axes of the conventional cell.", "Spin–orbit coupling changes the gap by at most a third, and on average narrows the direct gaps by under a third of the least one, so the bands are taken not to be inverted by it."]}, "run_times": {"relaxation_and_ground_state": ["The learned potential PET-OMat, first guess at the structure, which DFT may not use (10 atoms): 7 s on 4 vCPUs (Intel Xeon).", "r²SCAN single point, 12 runs (10 atoms): from 8 s (6×6×6 k-mesh, light settings) to 87 s (6×6×6 k-mesh, spin-polarised) on 4 vCPUs (Intel Xeon), summing to 5.3 min.", "r²SCAN single point, 10 runs (spin-polarised): from 21 s (20 atoms, 108 k-points, light settings) to 8.4 min (40 atoms, 64 k-points, light settings) on 16 vCPUs, summing to 28 min.", "r²SCAN relaxation, 8 runs (spin-polarised): from 12 s (10 atoms, 6×6×6 k-mesh, 4 steps) to 15 min (40 atoms, 36 k-points, 11 steps) on 16 vCPUs, summing to 45 min.", "r²SCAN single point with band energies, 3 runs (10 atoms, 6×6×6 k-mesh, spin-polarised): from 24 s (bands at 10 k-points) to 52 s (bands at 16 k-points) on 16 vCPUs (Intel Xeon), summing to 2.0 min.", "r²SCAN single point with band energies (10 atoms, 48 k-points, bands at 20 k-points, spin-polarised): 34 s on 4 vCPUs (Intel Xeon).", "r²SCAN+SOC single point with band energies, 2 runs (10 atoms, 48 k-points): 72 s (bands at 20 k-points) and 2.8 min (with a search for the band edges over many further k-points) on 16 vCPUs (Intel Xeon).", "Together these used 22 vCPU-hours."]}}